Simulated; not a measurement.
{"formula": "K3CrBr6", "space_group": "P2_1/c", "property": "orbital make-up of the electronic states", "method": {"name": "r²SCAN+U+rVV10 (U = 1 eV on Cr), with Löwdin's projections of the states", "program": "our DFT code", "known_error": "In our tests on eleven compounds of Cr to Ni, VASP's U, which acts on other orbitals than our DFT code's, gave the d states 1 to 9 points more of the valence edge, in one made the lowest empty state another band's, and moved the d states' centre up by up to 0.4 eV and the anion's p down by up to 0.6 in the five where those were compared, while another choice of orbitals often changes a share by 10 to 60% of itself."}, "notes": ["Our DFT code projects the states on free atoms' orbitals, made orthogonal by Löwdin's method, and our own script averages over energy, so counts and shares are approximate.", "A shell's centre is the mean energy of the middle 80% of its filled states, over all its element's atoms, and its marks are the means around their 10% and 90% points. Its count includes its share of the bonds, so a formally empty shell has one too.", "Energies are from the valence-band top, and states are counted down to −17 eV. A shell may have gaps between its marks, so its centre is a mean and needn't be a level. Weight in a distant band can pull a mark far out, and the centre too.", "The U lowers the filled states of the shell that it acts on and raises the empty ones, so these figures depend on its size.", "The shares of the highest filled and the lowest empty state are means over any states that are degenerate with them. Those within 0.3 eV can differ, since a flatter band nearby can outweigh that state.", "The rest of the states lies in shells that aren't named, such as most elements' outer s, or in no orbital, as between the atoms. Most metals' empty p shells aren't projected on, so their neighbours' counts and shares take in part of that weight.", "These states are calculated without spin–orbit coupling, which would split Br 4p.", "The remaining notes are on the crystal's structure and ground state.", "In our tests on five chlorides and bromides, the gap in r²SCAN with a U was up to 1.5 eV too narrow.", "r²SCAN+U+rVV10 can choose the wrong magnetic order, or give one to a crystal that really has none."], "caution": "The crystal's structure or ground state is in some doubt; see the notes after the results.", "structure": {"cell": {"a": 7.347, "b": 7.973, "c": 13.052, "beta": 124.38}, "sites": [["K", "2a", 0, 0, 0], ["K", "4e", 0.2883, 0.0882, 0.7547], ["Cr", "2d", 0.5, 0, 0.5], ["Br", "4e", 0.168, 0.0302, 0.2797], ["Br", "4e", 0.2658, 0.6614, 0.0521], ["Br", "4e", 0.4039, 0.2252, 0.0571]], "relaxed_in": "r²SCAN+U+rVV10 (U = 1 eV on Cr)", "starting_structure": "a calculated one from the Alexandria database"}, "values": {"filled_shells": {"K 3p": {"electrons_per_atom": 6.0, "centre_eV": -11.83, "lower_mark_eV": -11.9, "upper_mark_eV": -11.7}, "Cr 3d": {"electrons_per_atom": 4.5, "centre_eV": -1.92, "lower_mark_eV": -3.2, "upper_mark_eV": -0.4}, "Br 4p": {"electrons_per_atom": 5.6, "centre_eV": -1.15, "lower_mark_eV": -2.5, "upper_mark_eV": -0.1}}, "shares_within_0.3_eV_of_the_valence_band_top_percent": {"Br 4p": 96, "Cr 3d": 3, "the rest": 1}, "shares_within_0.3_eV_of_the_conduction_band_bottom_percent": {"Cr 3d": 57, "Br 4p": 37, "the rest": 6}, "shares_of_the_highest_filled_state_percent": {"Br 4p": 98, "Cr 3d": 1, "the rest": 1}, "shares_of_the_lowest_empty_state_percent": {"Cr 3d": 58, "Br 4p": 33, "the rest": 9}, "other_spins_edge_below_the_valence_band_top_eV": 0.0, "other_spins_edge_above_the_conduction_band_bottom_eV": 1.55, "top_and_bottom_have_opposite_spins": false}, "ground_state": {"method": "r²SCAN+U+rVV10", "program": "our DFT code", "energy_above_hull_meV_per_atom": 12, "magnetic_order": "ferromagnetic", "kind_of_order_is_decided_in_this_method": false}, "notes_on_the_results": {"notes": ["The highest energy at which K 3p holds most of the states is −11.69 eV, and the next band begins 8.15 eV above that.", "The remaining notes are on the crystal's structure and ground state.", "The magnetic order is undecided, since the lowest states are too close to rank with confidence. The spins lie 7.3 Å or more apart and hardly couple, so they would be paramagnetic at all but the lowest temperatures."]}, "run_times": {"this_property": ["Our DFT code, r²SCAN+U+rVV10 single point with density of states (20 atoms, 48 k-points, 336-point k-mesh for the density of states, spin-polarised): 2.2 min on 16 vCPUs (AMD EPYC)."]}}